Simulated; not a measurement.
{"subject": "A step of wet etching: the Hf–O bond of Hf(OH)₃–OY(OH)₂(H₂O), attacked in water by HF₂⁻, with 3 further water molecules", "context": "The cluster is a free molecule that stands for one site of doped or mixed HfO₂, with no lattice to hold it. A metal starts with at most four neighbours here, fewer than it has in many solids, and so may react far more easily than its film. Its levels include its uptake of water, which is taken to be fast, so they aren't like for like with a nonmetal's. It can take up only the case's own few waters, which it shares with any second metal, so it may still have too few. The etchant is met in buffered and dilute HF. Clusters and etchants are crossed systematically, so this needn't be a workable etch, and one step's rate isn't a film's etch rate.", "cluster_smiles": "[OH][Y]([OH])(<-[OH2])[O:2][Hf:1]([OH])([OH])[OH]", "etchant_smiles": "[F-:3].F", "numbered_atoms": "1 is the centre, 2 leaves it, and 3 or an atom like it attacks. Protons on N, O, S and halogens are free to move, so the names are of the starting forms.", "total_charge": -1, "method": {"search": "A learned potential (OrbMol-v2), with a correction for the solvent that we fitted to DFT, searched at random for the complexes, intermediates and saddles, with protons passing directly or by way of the other molecules. It kept only paths on which the named etchant breaks the named bond, though a water may bind the centre too, and which leave the cluster's other bonds whole. So an attack by another of the molecules, on another bond or on a capping group may be faster. It also left out structures with a further bridge to a metal, which can be much lower. Most of that search ran on a quicker network that we taught to copy the potential, which then refined the lowest. A second search tried more of the waters on each metal, and other ways of sharing them and their protons, at the minima and saddles of the likelier paths, and a third did so again at those that then seemed to decide the barrier. DFT converged those that seemed clearly lower, and ωB97M-V chose among them. B3LYP-D4 binds each of a metal's ligands about 10 kJ/mol more weakly than ωB97M-V. That, and its liking for H₃O⁺, were then allowed for in choosing those forms, the paths and the side wells. All structures are closed shells, so no path by way of radicals, or of the solid's own electrons and holes, was searched.", "structures_and_vibrations": "B3LYP-D4 in PySCF, in a C-PCM continuum of water with SMD's radii (but at least 2 Å for metals), then converged the lowest candidates, followed each saddle downhill to both its ends by relaxations in short steps, and gave the vibrations, by differences of its forces. Its basis is def2-SVP on H to F, and def2-TZVP on heavier atoms without the main groups' f functions, with diffuse functions on N, chalcogens and halogens. Every structure, vibration and energy here is from DFT or beyond. ", "energies": "Final energies are single points by PySCF, in the def2-TZVPD basis with density fitting, in SMD's continuum of water at 25 °C, with SMD18's radii for Br and I and at least 2 Å for each metal. Elements past Kr have def2's scalar-relativistic core potentials, and there is no other relativity, no spin–orbit coupling and no counterpoise correction. The second continuum is C-PCM, with 1.2 times the van der Waals radii (1.32 Å for H, and at least 2.4 Å for metals) and no surface tensions. The values in a vacuum are on the same structures. There most ions with two or more negative charges don't bind their last electrons, which only the basis holds in. CCSD(T) is a composite estimate of its basis limit in a vacuum, with ωB97M-V's solvation energy added: Hartree–Fock in quadruple zeta, MP2's correlation extrapolated from triple and quadruple zeta (both by PySCF), and Psi4's DLPNO-CCSD(T) less its local MP2 in triple zeta, with its normal cut-offs, but for a tight one on pairs and looser ones on triples. The bases are jun-cc-pV(n+d)Z for H, B to F and Al to Cl, cc-pwCVnZ for the d block, and aug-cc-pwCVnZ less its highest diffuse shell for the heavier p block, with core potentials from Cu on. The d block's outer cores and the heavier p block's d shells are correlated, and other cores are frozen. On 14 small reactions of ours, the local approximation was 0.014 eV (0.6% of their mean size) from canonical CCSD(T) on average, and at most 0.04 eV (3%), and bound every complex a little too weakly.", "charges_and_bond_orders": "Charges, Wiberg's bond orders (both in intrinsic atomic orbitals) and frontier levels are ωB97M-V's in SMD. Atoms are numbered by their lines in that point's own structure, and angles are in degrees.", "free_energies": "A free energy adds to each method's energy the zero-point and thermal terms of a rigid rotor and harmonic oscillator, with Grimme's free-rotor entropy for soft modes, at 1 mol/L. Each state is the lowest arrangement that was found for it, with no symmetry number or entropy of conformers, so values are for one bond. Changes of conformer and of hydrogen bonds, the moves of protons away from an intermediate's centre or within the reactants' and products' complexes, and a metal's uptake of water are all taken to be fast.", "barriers_and_rates": "The barrier is the largest rise in free energy along the path, from the separate reactants, their complex, or any intermediate that is reached before that rise's top. B3LYP-D4, with estimated thermal terms, judges which minima off the path are so reached. But where such a minimum seemed deep enough to raise the barrier, and its way in lay within about 30 kJ/mol of that top, ωB97M-V at 25 °C settles it for all methods. Every method's barrier is along the path that is lowest by ωB97M-V, which needn't be its own lowest. Rates are Eyring's, with no tunnelling or recrossing. The continuum is that of pure water at 25 °C at every temperature, which is a rough stand-in for a hot or concentrated bath, and its own entropy is counted in the energy. Bringing molecules together costs a gas's entropy here, so a barrier from the separate reactants probably grows too fast with temperature, by roughly 15 kJ/mol in 100 K, and these rates give no reliable activation energy."}, "known_errors": "These calculations missed their check against measurements, in every method. On 31 measured rates of molecules in water, ωB97M-V's barriers are 13 kJ/mol (17%) off on average, which is over a hundredfold in rate. It orders 49 of 53 clearly different pairs of molecules' rates rightly, but its differences are about as far off as the measured ones are large. Against 19 etch rates of Si, Ge and their compounds, each taken as one site's barrier, it's 27 kJ/mol (30%) off, and orders only 16 of 21 clear pairs rightly, so it doesn't predict selectivities. Its 22 activation energies are 30 kJ/mol (51%) too low on average. No molecule tested an oxidation, fluoride's attack on Si, or any bond of Si or Ge but Si–O, and nothing tested HfO₂, ZrO₂, a low-k film or any III–V compound but AlN. For metals, ωB97M-V's barriers are 15 kJ/mol (29%) too low on average for eight exchanges on dissolved Al and Ga. Against nine etch rates of metals' oxides they are 44 (54%) too low, and order only 8 of 14 clear pairs rightly. In our own tests, three new searches in place of the one, with an earlier and less thorough way of following them up, moved 102 barriers by 4 kJ/mol (6%) on average, 13 of them by over 10, and by at most 26. Converging and vibrating the structures again in a triple-zeta basis on every atom moved 21 smaller cases' barriers by 1.2 kJ/mol (1.4%) on average, and by at most 4. The forces leave out the grid's response. Adding it, on a finer grid, moved 34 structures' free energies by 0.3 kJ/mol on average (0.4% of a typical barrier), and by at most 3.", "separate_reactants": {"about": "The zero of every level is the cluster alone at 1 mol/L, and the etchant together with its waters at 1 mol/L, each in the continuum. Its metal has taken up no more water there, so the other levels include any that it then binds. The etchant's waters are arranged as in a further search, for forms with fewer hydrogen bonds, whose softer vibrations lower the free energy. ", "cluster": {"centre": "Hf6", "centre's_charge": 1.82, "centre's_neighbours": [{"atoms": "Hf6–O5", "group": "O(Y), which leaves", "length_ang": 1.913, "bond_order": 1.13, "charge": -0.88, "hydrogen_bonds_accepted": 0}, {"atoms": "Hf6–O7", "group": "OH", "length_ang": 2.011, "bond_order": 0.83, "charge": -0.89, "hydrogen_bonds_accepted": 0, "angle_from_the_leaving_atom": 111}, {"atoms": "Hf6–O8", "group": "OH", "length_ang": 2.039, "bond_order": 0.72, "charge": -0.85, "hydrogen_bonds_accepted": 1, "angle_from_the_leaving_atom": 103}, {"atoms": "Hf6–O9", "group": "OH", "length_ang": 2.008, "bond_order": 0.83, "charge": -0.89, "hydrogen_bonds_accepted": 0, "angle_from_the_leaving_atom": 112}], "highest_filled_eV": -10.388, "lowest_empty_eV": 0.471}, "etchant_with_its_waters": {"molecules": "HF₂⁻ + 3 H₂O", "highest_filled_eV": -11.33, "imaginary_modes_counted_as_real_per_cm": ["52i"]}}, "mechanism": "binding first: the metal takes a new group, beside its waters or in place of one, and the bond breaks afterwards", "lowest_path_found": [{"point": "the reactants' complex", "molecules": "HfYH₁₄O₁₀⁺ + 2 F⁻", "free_energy_at_25_C_kJ_per_mol": {"ωB97M-V": -101.6, "PBE0-D3(BJ)": -84.6, "r²SCAN-D4": -102.6, "LC-ωPBE-D3(BJ)": -99.6, "ωB97M-V in C-PCM": -139.5}, "energy_without_thermal_terms_by_ωB97M-V_kJ_per_mol": -192.1, "centre": "Hf6", "centre's_charge": 1.71, "centre's_neighbours": [{"atoms": "Hf6–O5", "group": "OH(Y), which leaves", "length_ang": 2.178, "bond_order": 0.47, "charge": -0.83, "hydrogen_bonds_accepted": 0}, {"atoms": "Hf6–O4", "group": "OH", "length_ang": 2.03, "bond_order": 0.79, "charge": -0.89, "hydrogen_bonds_accepted": 0, "angle_from_the_leaving_atom": 88}, {"atoms": "Hf6–O7", "group": "OH₂", "length_ang": 2.258, "bond_order": 0.37, "charge": -0.76, "hydrogen_bonds_accepted": 0, "angle_from_the_leaving_atom": 86}, {"atoms": "Hf6–O8", "group": "OH", "length_ang": 2.031, "bond_order": 0.81, "charge": -0.89, "hydrogen_bonds_accepted": 0, "angle_from_the_leaving_atom": 172}, {"atoms": "Hf6–O9", "group": "OH", "length_ang": 2.028, "bond_order": 0.8, "charge": -0.89, "hydrogen_bonds_accepted": 0, "angle_from_the_leaving_atom": 93}, {"atoms": "Hf6–O14", "group": "OH₂", "length_ang": 2.254, "bond_order": 0.38, "charge": -0.75, "hydrogen_bonds_accepted": 0, "angle_from_the_leaving_atom": 83}]}, {"point": "saddle 1", "what": "Between the two ends of its descents, Hf6–F10 forms.", "unstable_mode_per_cm": "94i", "that_mode_mostly_changes": ["Hf6–F10"], "free_energy_at_25_C_kJ_per_mol": {"ωB97M-V": -62.6, "PBE0-D3(BJ)": -40.1, "r²SCAN-D4": -63.6, "LC-ωPBE-D3(BJ)": -55.1, "ωB97M-V in C-PCM": -103.9}, "energy_without_thermal_terms_by_ωB97M-V_kJ_per_mol": -176.9, "centre": "Hf6", "centre's_charge": 1.76, "centre's_neighbours": [{"atoms": "Hf6–O5", "group": "OH(Y), which leaves", "length_ang": 2.139, "bond_order": 0.53, "charge": -0.82, "hydrogen_bonds_accepted": 0}, {"atoms": "Hf6–O4", "group": "OH", "length_ang": 2.014, "bond_order": 0.85, "charge": -0.87, "hydrogen_bonds_accepted": 0, "angle_from_the_leaving_atom": 117}, {"atoms": "Hf6–O7", "group": "OH", "length_ang": 2.023, "bond_order": 0.8, "charge": -0.91, "hydrogen_bonds_accepted": 0, "angle_from_the_leaving_atom": 136}, {"atoms": "Hf6–O8", "group": "OH", "length_ang": 2.046, "bond_order": 0.77, "charge": -0.9, "hydrogen_bonds_accepted": 0, "angle_from_the_leaving_atom": 87}, {"atoms": "Hf6–O9", "group": "OH", "length_ang": 2.141, "bond_order": 0.54, "charge": -0.86, "hydrogen_bonds_accepted": 2, "angle_from_the_leaving_atom": 80}, {"atoms": "Hf6–F10", "group": "F", "length_ang": 3.047, "bond_order": 0.08, "charge": -0.71, "hydrogen_bonds_accepted": 3, "angle_from_the_leaving_atom": 75}]}, {"point": "intermediate 1", "what": "an intermediate with the bond whole, and a new group other than water on the metal", "molecules": "HfYH₁₄O₁₀F + F⁻", "free_energy_at_25_C_kJ_per_mol": {"ωB97M-V": -144.0, "PBE0-D3(BJ)": -112.5, "r²SCAN-D4": -137.5, "LC-ωPBE-D3(BJ)": -135.5, "ωB97M-V in C-PCM": -199.3}, "energy_without_thermal_terms_by_ωB97M-V_kJ_per_mol": -243.1, "centre": "Hf6", "centre's_charge": 1.71, "centre's_neighbours": [{"atoms": "Hf6–O5", "group": "OH(Y), which leaves", "length_ang": 2.193, "bond_order": 0.45, "charge": -0.82, "hydrogen_bonds_accepted": 0}, {"atoms": "Hf6–O4", "group": "OH", "length_ang": 2.14, "bond_order": 0.54, "charge": -0.87, "hydrogen_bonds_accepted": 1, "angle_from_the_leaving_atom": 84}, {"atoms": "Hf6–O7", "group": "OH", "length_ang": 2.111, "bond_order": 0.59, "charge": -0.9, "hydrogen_bonds_accepted": 1, "angle_from_the_leaving_atom": 92}, {"atoms": "Hf6–O8", "group": "OH", "length_ang": 2.056, "bond_order": 0.75, "charge": -0.91, "hydrogen_bonds_accepted": 0, "angle_from_the_leaving_atom": 176}, {"atoms": "Hf6–O9", "group": "OH", "length_ang": 2.073, "bond_order": 0.7, "charge": -0.94, "hydrogen_bonds_accepted": 0, "angle_from_the_leaving_atom": 87}, {"atoms": "Hf6–F10", "group": "F", "length_ang": 2.052, "bond_order": 0.58, "charge": -0.64, "hydrogen_bonds_accepted": 0, "angle_from_the_leaving_atom": 86}]}, {"point": "saddle 2", "what": "Between the two ends of its descents, Hf6–F11 forms.", "unstable_mode_per_cm": "132i", "that_mode_mostly_changes": ["Hf6–F11"], "free_energy_at_25_C_kJ_per_mol": {"ωB97M-V": -103.5, "PBE0-D3(BJ)": -68.0, "r²SCAN-D4": -99.7, "LC-ωPBE-D3(BJ)": -90.0, "ωB97M-V in C-PCM": -156.3}, "energy_without_thermal_terms_by_ωB97M-V_kJ_per_mol": -202.3, "centre": "Hf6", "centre's_charge": 1.73, "centre's_neighbours": [{"atoms": "Hf6–O5", "group": "OH(Y), which leaves", "length_ang": 2.161, "bond_order": 0.5, "charge": -0.82, "hydrogen_bonds_accepted": 0}, {"atoms": "Hf6–O7", "group": "OH", "length_ang": 2.113, "bond_order": 0.58, "charge": -0.9, "hydrogen_bonds_accepted": 1, "angle_from_the_leaving_atom": 95}, {"atoms": "Hf6–O8", "group": "OH", "length_ang": 2.064, "bond_order": 0.73, "charge": -0.92, "hydrogen_bonds_accepted": 0, "angle_from_the_leaving_atom": 154}, {"atoms": "Hf6–O9", "group": "OH", "length_ang": 2.046, "bond_order": 0.77, "charge": -0.92, "hydrogen_bonds_accepted": 0, "angle_from_the_leaving_atom": 114}, {"atoms": "Hf6–F10", "group": "F", "length_ang": 2.061, "bond_order": 0.56, "charge": -0.64, "hydrogen_bonds_accepted": 0, "angle_from_the_leaving_atom": 79}, {"atoms": "Hf6–F11", "group": "F", "length_ang": 2.714, "bond_order": 0.14, "charge": -0.71, "hydrogen_bonds_accepted": 1, "angle_from_the_leaving_atom": 71}, {"atoms": "Hf6–O14", "group": "OH₂", "length_ang": 2.363, "bond_order": 0.3, "charge": -0.74, "hydrogen_bonds_accepted": 0, "angle_from_the_leaving_atom": 78}]}, {"point": "intermediate 2", "what": "an intermediate with the bond whole, and a new group other than water on the metal", "molecules": "HfYH₁₂O₉F₂⁻ + H₂O", "free_energy_at_25_C_kJ_per_mol": {"ωB97M-V": -175.9, "PBE0-D3(BJ)": -144.1, "r²SCAN-D4": -167.8, "LC-ωPBE-D3(BJ)": -166.8, "ωB97M-V in C-PCM": -240.9}, "energy_without_thermal_terms_by_ωB97M-V_kJ_per_mol": -264.0, "centre": "Hf6", "centre's_charge": 1.77, "centre's_neighbours": [{"atoms": "Hf6–O5", "group": "OH(Y), which leaves", "length_ang": 2.126, "bond_order": 0.54, "charge": -0.83, "hydrogen_bonds_accepted": 0}, {"atoms": "Hf6–O7", "group": "OH", "length_ang": 2.116, "bond_order": 0.57, "charge": -0.9, "hydrogen_bonds_accepted": 1, "angle_from_the_leaving_atom": 93}, {"atoms": "Hf6–O8", "group": "OH", "length_ang": 2.102, "bond_order": 0.62, "charge": -0.89, "hydrogen_bonds_accepted": 1, "angle_from_the_leaving_atom": 86}, {"atoms": "Hf6–F10", "group": "F", "length_ang": 2.044, "bond_order": 0.59, "charge": -0.63, "hydrogen_bonds_accepted": 0, "angle_from_the_leaving_atom": 88}, {"atoms": "Hf6–F11", "group": "F", "length_ang": 2.032, "bond_order": 0.62, "charge": -0.62, "hydrogen_bonds_accepted": 0, "angle_from_the_leaving_atom": 175}, {"atoms": "Hf6–O13", "group": "OH", "length_ang": 2.11, "bond_order": 0.6, "charge": -0.87, "hydrogen_bonds_accepted": 1, "angle_from_the_leaving_atom": 88}]}, {"point": "saddle 3", "what": "Between the two ends of its descents, Hf6–O5 breaks.", "unstable_mode_per_cm": "102i", "that_mode_mostly_changes": ["O5–Hf6"], "free_energy_at_25_C_kJ_per_mol": {"ωB97M-V": -105.9, "PBE0-D3(BJ)": -71.9, "r²SCAN-D4": -103.3, "LC-ωPBE-D3(BJ)": -93.6, "ωB97M-V in C-PCM": -170.1}, "energy_without_thermal_terms_by_ωB97M-V_kJ_per_mol": -197.7, "centre": "Hf6", "centre's_charge": 1.76, "centre's_neighbours": [{"atoms": "Hf6–O5", "group": "OH(Y), which leaves", "length_ang": 2.915, "bond_order": 0.12, "charge": -0.85, "hydrogen_bonds_accepted": 1}, {"atoms": "Hf6–O7", "group": "OH", "length_ang": 2.095, "bond_order": 0.61, "charge": -0.89, "hydrogen_bonds_accepted": 1, "angle_from_the_leaving_atom": 84}, {"atoms": "Hf6–O8", "group": "OH", "length_ang": 2.054, "bond_order": 0.78, "charge": -0.9, "hydrogen_bonds_accepted": 0, "angle_from_the_leaving_atom": 150}, {"atoms": "Hf6–O9", "group": "OH₂", "length_ang": 2.341, "bond_order": 0.3, "charge": -0.76, "hydrogen_bonds_accepted": 0, "angle_from_the_leaving_atom": 55}, {"atoms": "Hf6–F10", "group": "F", "length_ang": 2.051, "bond_order": 0.58, "charge": -0.64, "hydrogen_bonds_accepted": 0, "angle_from_the_leaving_atom": 130}, {"atoms": "Hf6–F11", "group": "F", "length_ang": 2.032, "bond_order": 0.6, "charge": -0.62, "hydrogen_bonds_accepted": 0, "angle_from_the_leaving_atom": 76}, {"atoms": "Hf6–O13", "group": "OH", "length_ang": 2.112, "bond_order": 0.59, "charge": -0.88, "hydrogen_bonds_accepted": 1, "angle_from_the_leaving_atom": 70}]}, {"point": "the products' complex", "molecules": "YH₁₀O₆⁺ + HfH₄O₄F₂²⁻", "free_energy_at_25_C_kJ_per_mol": {"ωB97M-V": -153.6, "PBE0-D3(BJ)": -121.9, "r²SCAN-D4": -147.1, "LC-ωPBE-D3(BJ)": -145.5, "ωB97M-V in C-PCM": -218.8}, "energy_without_thermal_terms_by_ωB97M-V_kJ_per_mol": -232.3, "centre": "Hf6", "centre's_charge": 1.73, "centre's_neighbours": [{"atoms": "Hf6–O5", "group": "OH₂(Y), which leaves", "length_ang": 6.628, "bond_order": 0, "charge": -0.7, "hydrogen_bonds_accepted": 0}, {"atoms": "Hf6–O4", "group": "OH", "length_ang": 2.132, "bond_order": 0.57, "charge": -0.87, "hydrogen_bonds_accepted": 1}, {"atoms": "Hf6–O7", "group": "OH", "length_ang": 2.109, "bond_order": 0.6, "charge": -0.88, "hydrogen_bonds_accepted": 1}, {"atoms": "Hf6–O8", "group": "OH", "length_ang": 2.111, "bond_order": 0.59, "charge": -0.88, "hydrogen_bonds_accepted": 1}, {"atoms": "Hf6–O9", "group": "OH", "length_ang": 2.077, "bond_order": 0.7, "charge": -0.94, "hydrogen_bonds_accepted": 0}, {"atoms": "Hf6–F10", "group": "F", "length_ang": 2.042, "bond_order": 0.59, "charge": -0.63, "hydrogen_bonds_accepted": 0}, {"atoms": "Hf6–F11", "group": "F", "length_ang": 2.049, "bond_order": 0.58, "charge": -0.64, "hydrogen_bonds_accepted": 0}]}], "barrier": {"at_25_C_kJ_per_mol": {"ωB97M-V": 70.0, "PBE0-D3(BJ)": 72.2, "r²SCAN-D4": 64.5, "LC-ωPBE-D3(BJ)": 73.2, "ωB97M-V in C-PCM": 70.8}, "range_over_the_methods_kJ_per_mol": 8.7, "that_range_as_percent_of_ωB97M-V's_barrier": 12, "by_ωB97M-V_it_runs": "from intermediate 2 to saddle 3", "its_parts_by_ωB97M-V_kJ_per_mol": {"energy_in_a_vacuum": 98.4, "the_continuum": -32.1, "zero_point_energy": 0.9, "thermal_enthalpy": -2.4, "minus_T_times_entropy": 5.3}, "the_same_rise_by_the_structures'_B3LYP-D4_kJ_per_mol": 78.0}, "rates": [{"celsius": 25, "barrier_by_ωB97M-V_kJ_per_mol": 70.0, "log10_of_the_rate_per_second_with_1_mol_per_L_of_etchant": {"ωB97M-V": 0.5, "PBE0-D3(BJ)": 0.1, "r²SCAN-D4": 1.5, "LC-ωPBE-D3(BJ)": 0.0, "ωB97M-V in C-PCM": 0.4}}, {"celsius": 80, "barrier_by_ωB97M-V_kJ_per_mol": 70.9, "log10_of_the_rate_per_second_with_1_mol_per_L_of_etchant": {"ωB97M-V": 2.4, "PBE0-D3(BJ)": 2.1, "r²SCAN-D4": 3.2, "LC-ωPBE-D3(BJ)": 1.9, "ωB97M-V in C-PCM": 2.3}}], "net_reaction": {"about": "That bond's reaction with the neutral reagent, between separate molecules in the continuum with no explicit water, each at 1 mol/L but for water, which is pure. Against eight measured equilibria, ωB97M-V's net reactions are 28 kJ/mol (109%) too favourable for the four in which HF replaces a borate's OH, and 6 (47%) off on average for the rest. Against the NBS tables (Wagman et al., J. Phys. Chem. Ref. Data 11, Suppl. 2, 1982), ωB97M-V in SMD hydrates a lone HF 14 kJ/mol (43%) too weakly, and a water 4 kJ/mol (16%) too strongly, which by itself makes the side with HF too high.", "smiles": "F + [OH][Y]([OH])(<-[OH2])[O][Hf]([OH])([OH])[OH] >> [OH][Hf]([OH])([OH])[F] + [OH][Y]([OH])([OH])<-[OH2]", "free_energy_at_25_C_kJ_per_mol": {"ωB97M-V": -44.1, "PBE0-D3(BJ)": -38.6, "r²SCAN-D4": -41.5, "LC-ωPBE-D3(BJ)": -46.3, "CCSD(T)": -34.5, "ωB97M-V in C-PCM": -32.1}, "energy_without_thermal_terms_by_ωB97M-V_kJ_per_mol": -17.7}, "other_saddles_or_held_points": {"about": "These are the structures' own B3LYP-D4 energies, with no thermal terms, above the reactants' complex. None is on the paths above.", "list": [{"between": ["the products' complex", "an intermediate with the bond whole, and a new group other than water on the metal"], "is_a_saddle": false, "energy_kJ_per_mol": 2.4, "changing_bonds_ang": ["O–Hf 3.43"]}, {"between": ["intermediate 1", "an intermediate with the bond whole, and a new group other than water on the metal"], "is_a_saddle": true, "energy_kJ_per_mol": 3.1, "changing_bonds_ang": ["O–H 1.18", "O–H 1.25"]}, {"between": ["the products' complex", "intermediate 1"], "is_a_saddle": true, "energy_kJ_per_mol": 12.5, "changing_bonds_ang": ["O–Hf 3.20"]}]}, "starts_in_the_search": 10181, "series": ["Hf(OH)₃ bound to a metal through O, in which what changes is the group that leaves", "Hf(OH)₃–OY(OH)₂(H₂O) with each etchant"], "structures_ang": {"the separate cluster": ["O -1.178 2.904 -1.616", "Y -1.420 0.974 -0.730", "O -3.422 0.674 -0.019", "O -0.584 -0.833 -1.986", "O -0.055 0.653 0.905", "Hf 1.293 -0.654 1.271", "O 3.060 0.220 1.667", "O 1.362 -1.719 -0.466", "O 0.798 -1.806 2.838", "H -0.500 3.577 -1.472", "H -4.182 1.254 -0.157", "H 0.195 -1.253 -1.506", "H -0.315 -0.702 -2.908", "H 3.261 1.152 1.500", "H 1.769 -2.592 -0.559", "H -0.083 -1.849 3.236"], "the reactants' complex": ["O 1.308 -0.511 -2.393", "Y 1.032 -1.692 -0.383", "O -0.944 -2.422 -1.489", "O -2.614 0.816 2.029", "O -0.288 -0.754 1.178", "Hf -0.726 1.354 1.509", "O -1.373 1.383 -0.654", "O -1.046 3.359 1.545", "O 0.195 1.370 3.316", "F 0.776 1.914 -2.013", "F -2.581 -0.568 -1.630", "O 2.684 -0.498 0.477", "O 1.648 -3.726 -0.126", "O 1.278 1.647 0.521", "H 0.819 -0.826 -3.168", "H -1.387 -3.207 -1.136", "H -2.986 -0.066 1.902", "H 2.442 -4.026 0.334", "H -0.639 1.609 -1.288", "H -1.551 3.887 0.914", "H 0.657 0.619 3.711", "H -0.939 -1.348 1.580", "H 1.921 0.846 0.562", "H 3.552 -0.388 0.065", "H 1.104 0.483 -2.304", "H -1.659 -1.686 -1.560", "H 1.195 1.845 -0.454", "H -1.876 0.585 -1.047"], "saddle 1": ["O 0.810 -0.446 -2.227", "Y 0.527 -1.556 -0.160", "O -0.405 -3.384 -0.589", "O -3.260 2.112 1.740", "O -1.350 -0.211 -0.145", "Hf -1.660 1.784 0.561", "O -0.631 3.523 0.474", "O -2.719 2.100 -1.161", "O -0.518 0.974 2.182", "F 0.751 1.961 -1.292", "F 3.194 -1.183 -2.819", "O 1.670 0.478 0.580", "O 2.727 -2.285 -0.657", "O 0.130 -1.540 2.182", "H 0.779 0.532 -2.010", "H -0.824 -4.236 -0.740", "H -3.205 1.952 2.693", "H 2.868 -3.242 -0.719", "H 0.102 3.437 -0.166", "H -3.211 1.454 -1.685", "H -0.408 1.524 2.971", "H -1.896 -0.410 -0.921", "H 1.108 0.781 1.331", "H 1.431 1.135 -0.144", "H 1.735 -0.645 -2.568", "H 3.012 -1.881 -1.565", "H -0.192 -0.593 2.353", "H -0.565 -2.135 2.502"], "intermediate 1": ["O 1.637 -0.561 -2.123", "Y 0.383 -1.560 -0.314", "O -0.359 -3.296 -1.237", "O -1.627 0.469 2.067", "O -1.206 -0.030 -0.757", "Hf -1.819 1.752 0.365", "O 0.188 2.285 0.747", "O -2.528 3.369 1.418", "O -1.814 2.771 -1.441", "F -3.743 1.091 0.101", "F 3.785 -0.318 -0.745", "O 1.650 0.114 0.882", "O 2.606 -2.489 -0.020", "O -0.578 -1.811 1.797", "H 1.283 0.285 -2.435", "H -0.549 -4.145 -1.645", "H -1.360 0.885 2.898", "H 3.238 -1.752 -0.285", "H 0.579 2.960 0.176", "H -3.471 3.536 1.548", "H -1.385 2.410 -2.228", "H -1.659 -0.145 -1.604", "H 2.506 0.207 0.403", "H 1.164 0.998 0.828", "H 2.541 -0.362 -1.725", "H 2.833 -3.257 -0.566", "H -1.048 -0.901 1.985", "H -1.245 -2.504 1.909"], "saddle 2": ["O 0.736 -1.206 -2.149", "Y -0.542 0.518 -1.564", "O -2.221 0.258 -2.825", "O -1.268 2.189 -0.022", "O -1.247 -0.733 0.220", "Hf -0.082 -1.227 1.972", "O 1.272 0.383 1.770", "O 1.329 -2.306 3.022", "O -1.087 -0.932 3.729", "F -1.098 -2.994 1.664", "F -1.166 1.244 2.273", "O 1.585 1.223 -0.648", "O 0.149 2.285 -3.068", "O 1.246 -2.095 0.221", "H 0.351 -1.903 -2.699", "H -2.852 0.238 -3.550", "H -0.818 3.046 -0.022", "H -1.241 1.841 0.943", "H 0.742 1.140 2.080", "H 1.862 -2.986 2.591", "H -0.509 2.746 -3.613", "H 0.772 2.966 -2.769", "H -1.677 -1.540 -0.099", "H 2.359 0.812 -1.061", "H 1.071 -1.775 -0.738", "H 1.560 0.876 0.312", "H 2.203 -2.048 0.359", "H -1.429 -0.021 3.672"], "intermediate 2": ["O -0.607 1.182 -1.638", "Y -1.943 -0.207 -0.164", "O -3.653 0.723 -1.136", "O -3.100 -1.562 1.072", "O 0.096 -0.833 0.788", "Hf 2.073 -0.981 0.022", "O 1.896 0.785 -1.132", "O 2.633 0.192 1.675", "O 0.878 2.141 2.146", "F 2.268 -2.749 1.028", "F 4.010 -1.197 -0.554", "O -1.318 -1.828 -1.787", "O 1.271 -1.957 -1.667", "O -1.615 1.584 1.370", "H 0.392 1.059 -1.489", "H 0.926 2.344 3.091", "H -2.042 2.434 1.189", "H -4.056 -1.694 1.100", "H 1.551 1.410 1.996", "H 3.544 0.499 1.779", "H 1.622 -1.748 -2.544", "H -0.303 -1.931 -1.774", "H -3.711 1.447 -1.771", "H -1.684 -2.718 -1.671", "H 2.276 1.590 -0.755", "H -0.752 1.095 -2.592", "H 0.029 -0.872 1.754", "H -0.681 1.792 1.665"], "saddle 3": ["O -2.965 0.220 -2.515", "Y -2.035 0.030 -0.250", "O -3.310 1.690 0.363", "O -3.300 -1.586 0.322", "O -0.527 -0.204 1.392", "Hf 2.358 -0.308 0.995", "O 1.961 1.002 -0.591", "O 4.016 -1.253 0.234", "O 1.193 1.427 2.049", "F 3.843 0.826 1.843", "F 2.076 -1.262 2.767", "O -0.531 -1.285 -1.589", "O 1.427 -1.903 -0.029", "O -0.499 1.755 -0.983", "H -2.981 -0.574 -3.073", "H -3.111 2.628 0.247", "H -0.621 2.630 -0.586", "H -3.854 -2.317 0.608", "H 1.377 1.519 2.996", "H 4.851 -0.847 0.505", "H 2.024 -2.553 -0.424", "H -0.175 -0.885 -2.396", "H -0.675 -0.897 2.050", "H 0.274 -1.549 -1.020", "H 2.260 0.689 -1.457", "H -3.857 0.597 -2.578", "H 0.310 0.903 1.948", "H 0.471 1.505 -0.827"], "the products' complex": ["O -0.129 -1.998 -0.908", "Y 1.347 -1.545 0.850", "O 3.026 -2.206 -0.353", "O -2.095 -0.475 -1.418", "O 2.667 -0.598 2.645", "Hf -2.048 1.657 -1.431", "O -1.708 1.571 0.648", "O 0.035 1.497 -1.735", "O -2.135 3.726 -1.275", "F -2.225 1.855 -3.456", "F -4.086 1.504 -1.294", "O 1.066 -3.269 2.054", "O -0.559 -0.439 1.766", "O 1.671 0.698 0.080", "H 0.240 -2.291 -1.754", "H 3.428 -1.755 -1.106", "H -2.936 -0.926 -1.260", "H -1.023 0.362 1.333", "H -1.558 2.383 1.152", "H 0.395 1.373 -2.624", "H -2.188 4.197 -0.433", "H 3.252 -1.192 3.141", "H 0.953 -3.914 2.758", "H 2.566 0.942 -0.197", "H -0.935 -1.388 -1.126", "H -1.258 -0.991 2.145", "H 1.042 1.028 -0.657", "H 3.196 0.194 2.456"]}, "run_times": ["search by a learned potential (OrbMol-v2) plus a model of solvation (28 atoms): 639 s on 32 vCPUs (AMD EPYC).", "convergence of saddles, with the descents to their ends, by B3LYP-D4 in C-PCM water, in PySCF, 8 runs (28 atoms): 490 to 1,404 s each on 16 vCPUs (AMD EPYC).", "relaxation of the lowest candidates by B3LYP-D4 in C-PCM water, in PySCF, 7 runs (28 atoms): 163 to 992 s each on 16 vCPUs (AMD EPYC, Intel Xeon).", "search by a learned potential (OrbMol-v2) plus a model of solvation, 6 runs (12 to 28 atoms): 138 to 1,739 s each on 16 vCPUs (AMD EPYC, Intel Xeon).", "vibrations by B3LYP-D4 in C-PCM water, in PySCF, 8 runs (28 atoms): 677 to 1,382 s each on 32 vCPUs (AMD EPYC, Intel Xeon).", "def2-TZVPD single points in PySCF, in four functionals in SMD water, and in ωB97M-V also in C-PCM and a vacuum, 15 runs (28 atoms): 786 to 1,515 s each on 8 vCPUs (AMD EPYC, Intel Xeon).", "relaxed scan of a bond by B3LYP-D4 in C-PCM water, in PySCF (28 atoms): 854 s on 16 vCPUs (AMD EPYC).", "relaxation of the lowest candidates by B3LYP-D4 in C-PCM water, in PySCF (16 atoms): 444 s on 8 vCPUs (AMD EPYC).", "vibrations by B3LYP-D4 in C-PCM water, in PySCF (16 atoms): 300 s on 16 vCPUs (AMD EPYC).", "relaxation of the lowest candidates by B3LYP-D4 in C-PCM water, in PySCF, 7 runs (2 to 12 atoms): 12 to 149 s each on 4 vCPUs (AMD EPYC, Intel Xeon).", "vibrations by B3LYP-D4 in C-PCM water, in PySCF, 6 runs (2 to 12 atoms): 7 to 194 s each on 4 vCPUs (AMD EPYC, Intel Xeon).", "def2-TZVPD single points in PySCF, in four functionals in SMD water, and in ωB97M-V also in C-PCM and a vacuum, 6 runs (2 to 16 atoms): 11 to 366 s each on 4 vCPUs (AMD EPYC, Intel Xeon).", "search by a learned potential (OrbMol-v2) plus a model of solvation, 3 runs (2 to 10 atoms): 11 to 288 s each on 4 vCPUs (AMD EPYC)."]}